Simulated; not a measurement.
{"formula": "CdGa2S4", "space_group": "I-4", "property": "an insulator's quasiparticle gap, as photoemission measures it", "method": {"name": "G₀W₀, starting from the crystal as relaxed in r²SCAN", "program": "dft", "settings": {"start": "r²SCAN"}, "as_run": ["G₀W₀ from r²SCAN, by the DFT code, on the structure that r²SCAN relaxed in the DFT code, with the screening's full dependence on frequency and without spin–orbit coupling or phonons."], "by_quantity": ["band gap, least direct gap: G₀W₀ from r²SCAN"], "in_general": "One step of many-body perturbation theory corrects a starting functional's band edges for screened exchange and correlation. Excitons, phonons and spin–orbit coupling, which usually lower absorption edges, are left out. Started from r²SCAN it averaged 0.1 eV above 24 simple solids' measured gaps, and started from HSE06 0.3, scattering by 0.2. From r²SCAN, shallow filled d levels left gaps too narrow, by 1.4 eV in CuCl and 0.5 in ZnO, probably partly because our basis is incomplete. The DFT code calculates the quasiparticle levels. Our own scripts extrapolate them in plane waves and k-points, interpolate the corrections onto the crystal's denser bands, and for heavy atoms may estimate spin–orbit coupling from its effect in r²SCAN."}, "notes": ["G₀W₀ from r²SCAN, by the DFT code, on the structure that r²SCAN relaxed in the DFT code, with the screening's full dependence on frequency and without spin–orbit coupling or phonons."], "values": {"band_gap_by_G₀W₀_from_r²SCAN_in_eV": 3.71, "least_direct_gap_by_G₀W₀_from_r²SCAN_in_eV": 3.71, "excess_of_the_least_direct_gap_over_the_band_gap_by_G₀W₀_from_r²SCAN_in_eV": 0}, "structure": {"cell": {"a": 5.6, "c": 10.198}, "sites": [["Cd", "2a", 0, 0, 0], ["Ga", "2b", 0, 0, 0.5], ["Ga", "2c", 0, 0.5, 0.25], ["S", "8g", 0.2332, 0.2271, 0.6354]], "relaxed_in": "r²SCAN", "starting_structure": "a measured one from the Crystallography Open Database"}, "notes_on_the_results": {"notes": ["Band gap by G₀W₀: 3.71 eV, direct, at Γ. Other k-points, in another valley or along a flat band, lie so near an edge in energy that whether the gap is direct is too close to tell. Taken at face value, the valence band is 0.02 eV lower at a point near k = (0.17, 0, 0.33) than at Γ. Here k is in the reciprocal axes of the conventional cell.", "In r²SCAN, G₀W₀'s two edge states lie 2.72 eV apart. With bare exact exchange in place of r²SCAN's exchange and correlation they would lie 9.4 eV apart, so screening takes back 5.7 eV. The quasiparticles' weights Z are 0.77 at the top and 0.81 at the bottom.", "Convergence: 32 k-points, with the screening and the empty bands cut off at 100 eV, give an unconverged 3.62 eV. Extrapolating the mesh, from 16 and 32 points, changes that by +0.04 eV. Extrapolating the basis, by runs with harder PAW files and cutoffs of up to 260 eV on a coarser mesh, and by a remainder that is fitted to higher cutoffs in small cells, changes it by +0.05 eV. The numerical error is about ±0.06 eV, mostly from the basis.", "Spin–orbit coupling narrows r²SCAN's gap by 0.02 eV."], "on_the_method": {"caveats": ["The numerical error is about ±0.06 eV, mostly from the basis."], "uncertainty_of_the_calculation": {"band gap": "0.06 eV"}}}, "run_times": {"this_calculation": ["G₀W₀@r²SCAN quasiparticle energies with their ground state, 6 runs (7 atoms): from 9 s (4 k-points, 398 bands, 100 eV screening cutoff) to 49 s (4 k-points, 1,565 bands, 260 eV screening cutoff) on 4 vCPUs (AMD EPYC), summing to 2.3 min.", "r²SCAN single point with band energies, 2 runs (7 atoms, 4×4×4 k-mesh): 8 s (bands at 1 k-point) and 10 s (bands at 4 k-points) on 4 vCPUs (AMD EPYC).", "r²SCAN+SOC single point with band energies (7 atoms, 4×4×4 k-mesh, with a search for the band edges over many further k-points): 10 s on 16 vCPUs (AMD EPYC).", "Together these used 13 vCPU-minutes."]}}